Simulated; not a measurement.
{"step": "CH2NH* → CH2N* + H*", "face": "IrSi(011)", "about": "Part of a network of reactions for the thermal atomic layer deposition of IrSi on itself. The slab was cut from the crystal at rev-vdW-DF2's lattice (a = 5.556, b = 3.295, c = 6.265 Å), and is 7.4 Å thick, with its lowest 50% of atoms held and Si outermost. In rev-vdW-DF2 it had the lowest surface energy, by only 1 to 3%, of 38 endings of 9 low-index faces that aren't polar, each in its smallest cell, at chemical potentials midway between those of the film's equilibria with its two neighbouring solids. In rev-vdW-DF2's tests of this slab with Cl, CO and an adatom, a finer k-mesh than the energies' moved an energy of adsorption by up to 0.03 eV (1.6%), and more held layers by 0.07 eV (4.1%), where the percentages are of those energies' mean size.", "method": "Plane-wave PAW DFT in our DFT code. rev-vdW-DF2 made the structures and vibrations, from starts that learned potentials proposed, and r²SCAN+rVV10, optB88-vdW and RPBE are single points on those structures. optB88-vdW is close kin to rev-vdW-DF2, so their agreement shows little, and RPBE has no dispersion, so it binds large fragments too weakly. A star marks what is adsorbed. Each fragment is alone in its cell on a clean face, where a film that grows is crowded and rough. Energies are electronic, with no zero-point energy unless they say so. The slab is Ir48Si48, with its lowest 48 atoms held, in a cell of 1.57 nm² by 25 Å, with a dipole correction. Its k-mesh is 2×2 shifted for structures and 2×2 shifted for energies, which are extrapolated from a Gaussian smearing of 0.2 eV. Each energy had a search for lower electronic states. rev-vdW-DF2's also tested for a magnet, and the other methods have spin only where it found one. Wavenumbers are with the slab held still, so by the reduced mass the stretch of a bond to one of its atoms is too low, by up to about half where that atom is much the lighter. Reactants and products are each at their lowest found, and apart, from runs that aren't among those timed here. Free molecules and solids were relaxed in rev-vdW-DF2 too, in cells and meshes of their own, and each method has one cutoff for them and the slab. Atoms count as bonded within 1.22 times the sum of their covalent radii plus 0.1 Å, and hollows of different stacking aren't told apart.", "search": "The learned potential PET-MAD began 18 scans and 40 guesses with the bonds half made, and refined the lowest, which it also tried at 24 other places. Another learned potential climbed from 32 copies of the lowest tops. DFT tried 4 of the lowest paths, and a lower one may exist. Moves between sites and conformers are taken to be faster than the step. One calculator jumped between all these structures, which is the likely cause of any warning on its trajectory's energy.", "known_errors": ["Against 15 barriers of small molecules on Ru, Rh, Ir and NiAl, derived from measurements (three are those of functionals that match molecular beams, one of them RPBE), the mean absolute error was 0.41 eV (46% of the mean size) in rev-vdW-DF2, 0.50 (55%) in r²SCAN+rVV10, 0.35 (39%) in optB88-vdW and 0.16 (18%) in RPBE. On average rev-vdW-DF2 put the 7 from the gas 0.56 eV (77%) too low, the 5 splittings on the surface 0.29 eV (31%) too low and the 3 recombinations 0.28 eV (22%) too high. In rev-vdW-DF2, 29 differences between them of over 0.2 eV (0.87 on average) were 58% off, and 86% had the right sign. So rev-vdW-DF2 missed our pass mark (0.2 eV and 25%, with differences under 50% off and 85% right in sign). RPBE met it. Trends between faces are barely tested. No measured case had a halogen, a precursor or a large ligand, or was on Mo or a silicide.", "A random 162 steps were searched again on PET-MAD alone, about three times as hard and from another seed. In rev-vdW-DF2 its top was over 0.1 eV lower (about 14% of a typical barrier) in 24, and that much higher in 11. Only 10 of the lower ones were converged saddles that lead to the products, and those were at most 0.5 eV lower.", "As a test of the program alone, VASP made r²SCAN+rVV10 single points on the same structures for 1099 steps of smaller fragments without spin. Its barriers differed from our DFT code's by a mean 0.004 eV (0.6% of their mean size), and by at most 0.03."], "outcome": "The top is a saddle that was converged on DFT's forces, with a negative curvature along its mode. DFT relaxations from its two sides gave the structures before and after it. Those could stop at 0.05 eV/Å, so either may be a shelf and no true minimum.", "top_above_the_reactants_eV": {"rev-vdW-DF2": 1.06, "r²SCAN+rVV10": 1.14, "optB88-vdW": 1.08, "RPBE": 0.94, "range": "0.20 eV, 19% of their mean size (0.08 eV without RPBE)"}, "top_above_the_free_molecule_eV": {"rev-vdW-DF2": -0.63, "r²SCAN+rVV10": -0.84, "optB88-vdW": -0.55, "RPBE": -0.02, "range": "0.82 eV, 161% of their mean size (0.29 eV without RPBE)", "signs": "too near zero to tell"}, "reaction_energy_eV": {"rev-vdW-DF2": 0.45, "r²SCAN+rVV10": 0.43, "optB88-vdW": 0.42, "RPBE": 0.27, "range": "0.18 eV, 46% of their mean size (0.03 eV without RPBE)", "signs": "agree"}, "rates": {"about": "By transition-state theory, at kT/h over the highest in free energy of the top and the two sides, with no tunnelling, diffusion or count of equivalent paths. Where two fragments meet, a constant is per site, and is to be multiplied by both coverages. The adsorbate's atoms vibrate harmonically on a rigid slab, with imaginary modes and those under 50 cm⁻¹ raised to that, which understates the entropy of what is loosely bound.", "°C": [200, 300, 400], "forward": {"rev-vdW-DF2_zero_point_change_to_the_top_eV": -0.21, "rev-vdW-DF2_prefactor_over_the_top_at_300_°C_per_s": "6.9e+13", "log10_rate_constant_per_s": {"rev-vdW-DF2": [4.6, 6.4, 7.6], "r²SCAN+rVV10": [3.8, 5.7, 7.0], "optB88-vdW": [4.4, 6.2, 7.4], "RPBE": [5.9, 7.4, 8.5], "range": [2.1, 1.7, 1.5], "range_without_RPBE": [0.8, 0.7, 0.6]}}, "backward": {"rev-vdW-DF2_zero_point_change_to_the_top_eV": -0.03, "rev-vdW-DF2_prefactor_over_the_top_at_300_°C_per_s": "1.8e+12", "log10_rate_constant_per_s": {"rev-vdW-DF2": [6.1, 7.2, 8.0], "r²SCAN+rVV10": [5.1, 6.3, 7.2], "optB88-vdW": [5.6, 6.7, 7.6], "RPBE": [5.5, 6.7, 7.5], "range": [1.0, 0.9, 0.8], "range_without_RPBE": [1.0, 0.9, 0.8]}}, "from_the_gas": {"about": "Of an ideal gas that is trapped at every collision, and then either leaves or takes this step, on 15 sites a nm².", "collisions_per_site_and_s_at_10_Pa": [15000.0, 14000.0, 13000.0], "log10_chance_per_collision": {"rev-vdW-DF2": [0.0, 0.0, 0.0], "r²SCAN+rVV10": [0.0, 0.0, 0.0], "optB88-vdW": [0.0, 0.0, 0.0], "RPBE": [-2.8, -2.9, -2.9], "range": [2.8, 2.9, 2.9], "range_without_RPBE": [0.0, 0.0, 0.0]}}}, "in_rev-vdW-DF2": {"apart": {"CH2NH*": "C to 1 Si; N to 1 Ir and 1 Si", "CH2N*": "N to 1 Si", "H*": "H to 1 Ir"}, "along_the_path": {"before": {"eV_against_the_top_on_the_structures_mesh": -0.87, "parting_N4–H5_Å": 1.03, "bonded": "N to 1 Si"}, "top": {"eV_against_the_top_on_the_structures_mesh": 0.0, "parting_N4–H5_Å": 1.39, "bonded": "N to 1 Si; H to 1 Ir"}, "after": {"eV_against_the_top_on_the_structures_mesh": -0.64, "parting_N4–H5_Å": 2.7, "bonded": "N to 1 Si; H to 1 Ir"}}, "at_the_top": {"bonds_to_the_slab_Å": {"N4–Si(s)": [1.81], "H5–Ir(s)": [1.85]}, "own_bonds_Å": {"C1–H2": 1.1, "C1–H3": 1.1, "C1–N4": 1.28}, "bader_charge_e": -0.47, "bader_charges_e": {"C1": 0.66, "H2": 0.06, "H3": 0.05, "N4": -1.45, "H5": 0.2}, "work_function_eV": {"clean": 4.95, "with_it": 4.64}, "d_band_centre_of_the_bonded_atoms_when_clean_eV": -2.08, "largest_move_of_a_slab_atom_Å": 0.15, "wavenumbers_cm-1": "1175i 75 133 254 341 464 534 897 982 1138 1265 1415 1574 2944 3041", "structure_Å": "C1 0.00 0.00 2.57; H2 -0.14 0.77 3.34; H3 -0.71 -0.84 2.55; N4 0.95 0.11 1.72; H5 1.26 1.25 0.98; Si(s) 1.16 -0.73 0.13; Ir(s) 1.42 1.54 -0.84"}}, "notes": ["No barrier was sought between the gas and its adsorbed state."], "run_times": ["a search for a fragment's poses with the learned potential PET-MAD (101 atoms): 178 s on 16 vCPUs (Intel Xeon).", "a search for a step's saddles with the learned potential PET-MAD (101 atoms): 832 s on 16 vCPUs (AMD EPYC).", "rev-vdW-DF2 search for a saddle and its ends in our DFT code, with the learned potential PET-MAD choosing the steps, 2 runs (101 atoms): 682 to 1,254 s each on 16 vCPUs (AMD EPYC).", "rev-vdW-DF2 relaxation of a slab in our DFT code (96 atoms): 55 s on 16 vCPUs (AMD EPYC).", "rev-vdW-DF2 single point on a slab in our DFT code, with a search for lower electronic states, 3 runs (96 to 101 atoms): 29 to 395 s each on 16 vCPUs (AMD EPYC, Intel Xeon).", "r²SCAN+rVV10 single point on a slab in our DFT code, with a search for lower electronic states, 2 runs (96 to 101 atoms): 116 to 181 s each on 16 vCPUs (AMD EPYC).", "optB88-vdW single point on a slab in our DFT code, with a search for lower electronic states, 2 runs (96 to 101 atoms): 31 to 92 s each on 16 vCPUs (AMD EPYC, Intel Xeon).", "RPBE single point on a slab in our DFT code, with a search for lower electronic states, 2 runs (96 to 101 atoms): 21 to 29 s each on 16 vCPUs (AMD EPYC).", "searches for saddles and their ends with a learned potential, and not DFT (101 atoms): 13 s on one shared H100.", "rev-vdW-DF2 force constants of an adsorbate by finite differences in our DFT code (101 atoms): 727 s on 16 vCPUs (AMD EPYC)."]}